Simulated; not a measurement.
{"title": "A matched pair for the selective deposition of Ru: RuCpEt(CO)₂, with SiMe₃(NMe₂) as the inhibitor, on Cu(111) and on SiOCH", "precursor": "RuCpEt(CO)₂ [dicarbonyl(cyclopentadienyl)(ethyl)ruthenium]", "inhibitor": "SiMe₃(NMe₂) [(dimethylamino)trimethylsilane]", "co-reactant": "H₂ [hydrogen]", "series": ["Selective deposition: each precursor, after SiMe₃(NMe₂) [(dimethylamino)trimethylsilane], on two surfaces. The first is bare Cu(111), and the second is methylated amorphous SiO₂ (a model of SiOCH), with 2.8 Si–CH₃ and 1.4 OH per nm²", "Selective deposition: RuCpEt(CO)₂ [dicarbonyl(cyclopentadienyl)(ethyl)ruthenium], after each inhibitor, on two surfaces. The first is bare Cu(111), and the second is methylated amorphous SiO₂ (a model of SiOCH), with 2.8 Si–CH₃ and 1.4 OH per nm²"], "method": "Plane-wave PAW DFT, on periodic slabs. Learned potentials quenched any glass and proposed the poses and paths, and r²SCAN+rVV10 refined the lowest, so it gives the structures, bond lengths and charges. The other functionals' energies are single points on those structures, with hybrids only where the slab has a gap. A lower pose or path may exist, and only a few sorts of first reaction were searched. On a layer those were up to three sorts at what is left of the surface, and one attack on the inhibitor.", "known_errors": "Such calculations failed our test of whether they predict a measured selectivity. A kinetic rule, which we fixed beforehand, turned their energies into a call of growth on one surface, on the other, or with no selectivity. It was right for 22 of 50 published cases (44%), where always saying “no selectivity” is right for 25. Of the 25 selective cases it got 6 and had 3 backwards, and it called 9 of the other 25 selective. Where all the functionals agreed it was right for 19 of 38. On 24 further cases it got 11, as does that same guess. This tests the slabs, the energies and that rule together, and says nothing of any one energy's accuracy. The simpler comparisons of rates that are given here weren't tested themselves, and neither they nor the methods' agreement should be read as a forecast of whether or where a film grows. Each surface is one small, ideal patch, which is taken to stay as it is. A rate is that of the most reactive site that was found, however scarce, so a face with few such sites can seem as reactive as one with many. Steps, grain boundaries, dirt, later reactions, the precursor's decomposition in the gas and the growth of nuclei are left out, so a ratio of first steps' rates isn't a film's selectivity. This method's transition states missed our check against measurements: r²SCAN+rVV10 put 18 of 19, mostly of small molecules on silicon and metals, lower against the gas than experiments do, and was off by 0.38 eV on average (76% of their mean size, or 3.7 decades in a rate at 250 °C), and rev-vdW-DF2 by 0.30 eV (59%). A second check judged r²SCAN+rVV10's mean errors by pass marks that we fixed beforehand. Its measurements are mostly of small molecules, and its desorptions mostly of weakly bound ones, near 200 K. The 55 free-energy barriers to desorption from metals were 22% off, mostly too high, which passes, but is no better than guessing one value for all (rev-vdW-DF2 was 30% off, mostly too low, and misses). Without Au and Ag r²SCAN+rVV10's error is 32%, which would miss. The 31 on bare oxides and graphite were 18% off, which passes (rev-vdW-DF2 was 29% off, and misses). The 20 prefactors of desorption were 1.5 decades off, mostly too high, which only just passes, but is no better than guessing one value for all. The 16 free-energy barriers to a first reaction on metals were 26% off, mostly too low, which misses (rev-vdW-DF2 was 26% off, mostly too low, and misses). The 14 free-energy barriers to a layer's decomposition on metals were 51% off, mostly too high, which misses, and is no better than guessing one value for all (rev-vdW-DF2 was 50% off, and misses). The worst was four times too high, in a perfect layer that left its fragments no free site, and 3 more layers gave no value. The 10 chances that a precursor reacts at a collision were 4.2 decades off, too high in 8, which misses, and is no better than guessing one value for all (rev-vdW-DF2 was 4.0 decades off, too high in 8, and misses). About half of those references are our estimates from the dose that saturates a face, whereas the calculation is for its best site. The 12 chances that H₂ or CH₄ reacts at a collision with a metal were 1.6 decades off, too high in 12, which passes (rev-vdW-DF2 was 1.0 decades off, too high in 10, and passes). The 43 full layers' densities were 27% off, which misses. On metals the outcome was right for 42 of 43 molecules that react on heating, and 18 of 27 that leave whole, which misses. Another 5 of its slowest cases hadn't ended. No rate was checked for a precursor of Mo, Ru or Hf, on a native oxide, or for any precursor on a layer. The SiOCH slab may not be in its lowest form. ", "definitions": "Energies are electronic ones, in eV, with no zero-point term. A binding energy, a top and a reaction energy count from the surface and the molecule apart, and are negative where they lie lower. A reaction's top is its highest saddle, or what stands in for one, and its products may lie higher still. Its barrier is that top above the whole molecule's bound state, as it's given. No barrier was searched between that state and the gas or a path's start, so the desorption barrier is taken as the binding's size. A reaction's values are those of the site where its path was followed, and its product may lie lower at another. A table of the fastest reaction's rates takes each method's own fastest at each temperature. But on a layer each reaction's way in from the gas was followed too, and gives the top where it's the harder step. A layer's loss counts from the intact layer, with any co-reactant apart. It's that of one of the better-held molecules, so a weaker one may go sooner, and the last ones later. A method that has no value for it is given r²SCAN+rVV10's in the fates. Those and the uptakes are a freshly dosed layer's, before any co-reactant. A star marks what is bound to the surface, and ·H a molecule or ligand that has taken up a hydrogen.", "rates": {"about": "Rates are by transition-state theory, from each named method's energies on r²SCAN+rVV10's structures, with a value for each temperature. The spread is the range of the methods' logarithms. rev-vdW-DF2 and optB88-vdW are close kin, so their agreement shows little. Gases are ideal, with their translation, rigid rotation, symmetry number and spin. Calculated vibrations are r²SCAN+rVV10's harmonic ones, of the whole molecule and of the surface's light atoms that it engages. A small imaginary one counts as real, and any under 50 cm⁻¹ is raised to that. Estimated vibrations come from a rule of ours, which turns a gas's rigid motions into soft vibrations and is fitted to calculated ones, so their prefactors are only typical ones. On 919 calculated states, most of them outside that fit, it misses the free energy's thermal part by 12% on average (about 13-fold in a rate at 280 °C), and by far more with bulky ligands, so it's shifted to match a like calculated state where there is one. For a bulky precursor that is bonded or reacting on an insulator's layer, that shift instead comes from fits of ours to how tightly its structure is held, made on about 4,000 calculated states. With each face left out in turn, they miss those states' thermal part by 5% on average (about threefold in a rate at 250 °C). They're less sure in the most crowded states, and at a top that is no saddle. Every site is taken to cover 0.2 nm², to match the calculated one, to ignore its neighbours and to trap each molecule that strikes it while it's empty. Desorption follows from that by detailed balance. “At once” marks a constant over kT/h, about 10¹³ s⁻¹, where this theory fails and no spread is given. A reaction's rate is how fast an unreacted site is converted for good, if that were its only reaction. A product can fall back until its by-product leaves, or until a further step uses it up, which is assumed to take a second. Only the time that a site spends unreacted is counted, so a rate can exceed that step's. A layer's group that leaves as a molecule counts as lost only once it's in the gas. An H atom that splits off an arriving molecule on a metal is assumed not to return. The rate includes the wait for a molecule, so it can't exceed the collisions, and methods that all reach that limit may still differ on the barrier. Tunnelling, other conformers and a weakly bound molecule's free gliding are left out, so the spread isn't the whole error. These are single steps on an ideal face, and not rates of growth.", "celsius": [150, 250, 350], "pressures_Pa": {"precursor": 10, "inhibitor": 100, "co-reactant": 100}}, "surfaces": {"Cu(111)": {"is": "bare Cu(111)", "work_function_eV": {"r²SCAN+rVV10": 4.93}}, "SiOCH": {"is": "methylated amorphous SiO₂ (a model of SiOCH), with 2.8 Si–CH₃ and 1.4 OH per nm²", "note": "This is one patch of 1.5 nm² of one glass, whose sites differ from each other and from other patches'. It has strained small rings, and hollows about 5 Å deep. Its methyls are all on top, where a real low-k film also has them inside, and often pores.", "slab's_band_edges_from_the_vacuum_eV": {"r²SCAN+rVV10": {"highest_filled": -7.73, "lowest_empty": -1.43}, "HSE06-D3(BJ)": {"highest_filled": -8.57, "lowest_empty": -1.24}}}}, "precursor_on_the_clean_surfaces": {"SiOCH": {"cell": "1.45 nm², 109 atoms before the gas, 1×1 k-points and 540 eV", "doubts": ["Some of these results are doubtful; see the notes after them."], "whole_molecule": {"held_by": "1 hydrogen bond between its O and the face's H", "shortest_distances_Å": {"its O to the face's H": 1.98}, "bader_charge_of_the_bound_molecule_e": 0.0, "binding_energy_eV": {"r²SCAN+rVV10": -0.77, "rev-vdW-DF2": -0.7, "optB88-vdW": -0.99, "HSE06-D3(BJ)": -0.85, "ωB97M-V": -0.78, "spread": "0.29 eV (38%)"}, "vibrations": "calculated", "desorption": {"log10_prefactor_per_second_at_250_C": 18.4, "log10_rate_constant_per_second": {"r²SCAN+rVV10": [10.6, 12.1, 13.1], "rev-vdW-DF2": [11.4, 12.8, "at once"], "optB88-vdW": [8.0, 10.0, 11.3], "HSE06-D3(BJ)": [9.6, 11.3, 12.4], "ωB97M-V": [10.4, 12.0, 13.0], "spread": [3.4, 2.8, null]}}}, "fastest_reaction_by_r²SCAN+rVV10_at_250_C": {"equation": "O–H* + RuCpEt(CO)₂ → O–RuEt(CO)₂* + CpH", "sort": "exchange of its C₅H₅ with the face's O–H", "lengths_at_its_top_Å": {"O–H, parting": 1.29, "H–C, forming": 1.33, "Ru–O, forming": 2.11}, "barrier_eV": {"r²SCAN+rVV10": 1.29, "rev-vdW-DF2": 1.29, "optB88-vdW": 1.25, "HSE06-D3(BJ)": 1.37, "ωB97M-V": 1.6, "spread": "0.35 eV (27%)"}, "top_eV": {"r²SCAN+rVV10": 0.52, "rev-vdW-DF2": 0.6, "optB88-vdW": 0.27, "HSE06-D3(BJ)": 0.53, "ωB97M-V": 0.83, "spread": "0.56 eV (108%)"}, "reaction_energy_with_the_by_product_in_the_gas_eV": {"r²SCAN+rVV10": 1.24, "rev-vdW-DF2": 1.18, "optB88-vdW": 0.94, "HSE06-D3(BJ)": 1.18, "ωB97M-V": 1.43, "spread": "0.49 eV (40%)"}, "desorption_barrier_of_the_by_product_eV": {"r²SCAN+rVV10": 1.05, "rev-vdW-DF2": 0.92, "optB88-vdW": 1.09, "HSE06-D3(BJ)": 1.02, "ωB97M-V": 1.12, "spread": "0.20 eV (19%)"}, "vibrations": "calculated", "log10_prefactor_per_second_at_250_C": 12.8}, "other_reactions": [{"equation": "O–H* + RuCpEt(CO)₂ → O–Ru(C₅H₅)(CO)₂* + C₂H₆", "doubts": ["Some of these results are doubtful; see the notes after them."], "r²SCAN+rVV10": {"top_eV": 0.84, "reaction_energy_with_the_by_product_in_the_gas_eV": -0.51}, "notes_on_the_results": {"doubts": ["Another proposed path, which might be lower, came to nothing in DFT."]}}, {"equation": "RuCpEt(CO)₂ → Ru(C₅H₅)Et(CO)* + CO", "r²SCAN+rVV10": {"top_eV": 1.37, "reaction_energy_with_the_by_product_in_the_gas_eV": 1.57}}], "notes_on_the_results": {"doubts": ["D3's coefficients for Ru switch near these structures, by a step of about 0.09 eV for each such atom, so HSE06-D3(BJ)'s values are less sure."]}}}, "inhibitor_on_the_clean_surfaces": {"Cu(111)": {"cell": "0.88 nm², 64 atoms before the gas, 4×4 k-points and 510 eV", "whole_molecule": {"held_by": "no bond or hydrogen bond, going by distances", "shortest_distances_Å": {"its N to the face's Cu": 2.36}, "its_most_stretched_bond": "Si–N, by 4%", "bader_charge_of_the_bound_molecule_e": 0.0, "binding_energy_eV": {"r²SCAN+rVV10": -0.93, "rev-vdW-DF2": -0.66, "optB88-vdW": -0.81, "spread": "0.27 eV (29%)"}, "vibrations": "calculated", "desorption": {"log10_prefactor_per_second_at_250_C": 18.0, "log10_rate_constant_per_second": {"r²SCAN+rVV10": [7.8, 9.7, 11.0], "rev-vdW-DF2": [11.0, 12.4, "at once"], "optB88-vdW": [9.2, 10.9, 12.0], "spread": [3.2, 2.7, null]}}}, "fastest_reaction_by_r²SCAN+rVV10_at_250_C": {"equation": "SiMe₃(NMe₂) → C₅H₁₄NSi* + H*, by C–H scission", "doubts": ["Some of these results are doubtful; see the notes after them."], "sort": "scission of one of its C–H bonds", "lengths_at_its_top_Å": {"C–H, parting": 2.1}, "bader_charge_of_the_gas's_atoms_at_its_end_e": -0.26, "barrier_eV": {"r²SCAN+rVV10": 0.96, "rev-vdW-DF2": 0.87, "optB88-vdW": 0.94, "spread": "0.09 eV (9%)"}, "top_eV": {"r²SCAN+rVV10": 0.03, "rev-vdW-DF2": 0.21, "optB88-vdW": 0.13, "spread": "0.18 eV"}, "reaction_energy_eV": {"r²SCAN+rVV10": -0.37, "rev-vdW-DF2": -0.09, "optB88-vdW": -0.17, "spread": "0.28 eV (76%)"}, "vibrations": "calculated", "log10_prefactor_per_second_at_250_C": 13.2, "notes_on_the_results": {"doubts": ["By r²SCAN+rVV10 at 250 °C its H could return within a second, so its rate holds only if that H is carried off."]}}, "log10_rate_of_the_fastest_reaction_per_site_per_second": {"r²SCAN+rVV10": [0.8, 0.7, 0.7], "rev-vdW-DF2": [-1.3, -1.0, -0.8], "optB88-vdW": [-0.3, -0.2, -0.1], "spread": [2.1, 1.7, 1.5]}, "other_reactions": [{"equation": "SiMe₃(NMe₂) → SiMe₃* + NMe₂*", "r²SCAN+rVV10": {"top_eV": 0.87, "reaction_energy_eV": -0.45}}]}, "SiOCH": {"cell": "1.45 nm², 109 atoms before the gas, 1×1 k-points and 540 eV", "whole_molecule": {"held_by": "1 hydrogen bond between its N and the face's H", "shortest_distances_Å": {"its N to the face's H": 1.68}, "bader_charge_of_the_bound_molecule_e": 0.08, "binding_energy_eV": {"r²SCAN+rVV10": -0.84, "rev-vdW-DF2": -0.79, "optB88-vdW": -0.98, "HSE06-D3(BJ)": -0.88, "ωB97M-V": -0.82, "spread": "0.19 eV (23%)"}, "vibrations": "calculated", "desorption": {"log10_prefactor_per_second_at_250_C": 18.2, "log10_rate_constant_per_second": {"r²SCAN+rVV10": [9.3, 11.0, 12.2], "rev-vdW-DF2": [9.9, 11.5, 12.6], "optB88-vdW": [7.6, 9.7, 11.0], "HSE06-D3(BJ)": [8.8, 10.6, 11.8], "ωB97M-V": [9.5, 11.2, 12.3], "spread": [2.3, 1.8, 1.6]}}}, "fastest_reaction_by_r²SCAN+rVV10_at_250_C": {"equation": "O–H* + SiMe₃(NMe₂) → O–SiMe₃* + HNMe₂", "sort": "exchange of its NMe₂ with the face's O–H", "lengths_at_its_top_Å": {"O–H, parting": 1.65, "H–N, forming": 1.05, "Si–O, forming": 2.31}, "barrier_eV": {"r²SCAN+rVV10": 0.56, "rev-vdW-DF2": 0.52, "optB88-vdW": 0.49, "HSE06-D3(BJ)": 0.58, "ωB97M-V": 0.5, "spread": "0.09 eV (16%)"}, "top_eV": {"r²SCAN+rVV10": -0.28, "rev-vdW-DF2": -0.27, "optB88-vdW": -0.49, "HSE06-D3(BJ)": -0.3, "ωB97M-V": -0.32, "spread": "0.22 eV (79%)"}, "reaction_energy_with_the_by_product_in_the_gas_eV": {"r²SCAN+rVV10": -1.0, "rev-vdW-DF2": -0.93, "optB88-vdW": -1.06, "HSE06-D3(BJ)": -1.07, "ωB97M-V": -1.02, "spread": "0.14 eV (14%)"}, "desorption_barrier_of_the_by_product_eV": {"r²SCAN+rVV10": 0.41, "rev-vdW-DF2": 0.4, "optB88-vdW": 0.57, "HSE06-D3(BJ)": 0.46, "ωB97M-V": 0.45, "spread": "0.17 eV (41%)"}, "vibrations": "calculated", "log10_prefactor_per_second_at_250_C": 11.9}, "log10_rate_of_the_fastest_reaction_per_site_per_second": {"r²SCAN+rVV10": [0.6, 0.3, 0.0], "rev-vdW-DF2": [0.5, 0.2, 0.0], "optB88-vdW": [3.0, 2.2, 1.7], "HSE06-D3(BJ)": [0.8, 0.4, 0.2], "ωB97M-V": [1.1, 0.6, 0.4], "spread": [2.5, 2.0, 1.7]}}}, "inhibitor_layers": {"Cu(111)": {"form": "a layer of SiC₅H₁₄N from SiMe₃(NMe₂), held by C–Cu bonds (SiMe₃(NMe₂) → SiC₅H₁₄N* + ½ H₂)", "height_Å": 6.2, "bonds_to_the_face": {"C–Cu": {"for_each_molecule": 1.5, "mean_Å": 2.17}, "N–Cu": {"for_each_molecule": 0.2, "mean_Å": 2.19}}, "share_of_the_face_hidden_from_above": 0.98, "widest_opening_from_above_Å": 0.5, "widest_opening_with_one_missing_Å": 5.2, "energy_of_adding_the_first_eV": {"r²SCAN+rVV10": -0.1, "rev-vdW-DF2": 0.21, "optB88-vdW": 0.15, "spread": "0.31 eV (310%)"}, "notes_on_the_results": {"doubts": ["By r²SCAN+rVV10 this form wouldn't be taken up in 100 s at 100 Pa and then stay for a second, between 100 and 300 °C, so the layer may not form.", "At 200 °C, with the inhibitor at 100 Pa and what it gives off at 0.1 Pa, this layer's free energy is about 2.2 eV a cell above that of the clean face, by r²SCAN+rVV10 and a lone molecule's thermal terms. So it would fill only with more of the inhibitor, or less of that gas."]}}, "SiOCH": {"form": "a layer of SiC₃H₉ from SiMe₃(NMe₂), held by Si–O bonds, in place of some of the face's H (SiMe₃(NMe₂) + H* → SiC₃H₉* + C₂H₇N)", "doubts": ["Some of these results are doubtful; see the notes after them."], "molecules_in_the_cell": 1, "molecules_per_nm2": 0.7, "height_Å": 3.1, "bonds_to_the_face": {"Si–O": {"for_each_molecule": 1.0, "mean_Å": 1.65}}, "share_of_the_face_hidden_from_above": 0.2, "widest_opening_from_above_Å": 10.4, "face's_protons_left_in_the_cell": {"O–H": 1}, "energy_of_adding_the_first_eV": {"r²SCAN+rVV10": -1.0, "rev-vdW-DF2": -0.94, "optB88-vdW": -1.09, "HSE06-D3(BJ)": -1.1, "ωB97M-V": -1.03, "spread": "0.16 eV (16%)"}, "loss_by_H₂": {"equation": "C₃H₉Si* + H₂ → C₃H₁₀Si + H*", "top_eV": {"r²SCAN+rVV10": 2.55, "rev-vdW-DF2": 2.48, "optB88-vdW": 2.53, "HSE06-D3(BJ)": 2.57, "ωB97M-V": 2.67, "spread": "0.19 eV (7%)"}, "reaction_energy_with_the_by_product_in_the_gas_eV": {"r²SCAN+rVV10": 1.37, "rev-vdW-DF2": 1.31, "optB88-vdW": 1.5, "HSE06-D3(BJ)": 1.38, "ωB97M-V": 1.38, "spread": "0.19 eV (14%)"}, "vibrations": "calculated", "log10_rate_per_molecule_per_second": {"r²SCAN+rVV10": [-27.3, -21.4, -17.4], "rev-vdW-DF2": [-26.5, -20.7, -16.8], "optB88-vdW": [-27.1, -21.2, -17.2], "HSE06-D3(BJ)": [-27.5, -21.5, -17.5], "ωB97M-V": [-28.8, -22.6, -18.4], "spread": [2.3, 1.9, 1.6]}}, "notes_on_the_results": {"doubts": ["The layer that we call full hides 20% of the face, not counting the face's own groups, and has an opening 10.4 Å wide. One more molecule can be added, and only our criterion on its energy stops the layer there."]}}}, "precursor_on_a_full_layer": {"Cu(111)": "It wasn't calculated, since this layer isn't shown to stay at any of these temperatures, by any of the methods.", "SiOCH": {"cell": "1.45 nm², with 121 atoms in the slab and its layer, 1×1 k-points and a cutoff of 540 eV", "whole_molecule": {"held_by": "no bond or hydrogen bond, going by distances", "shortest_distances_Å": {"its H to the face's Si": 2.98}, "height_of_its_Ru_above_the_undisturbed_layer's_highest_heavy_atom_Å": 0.5, "bader_charge_of_the_bound_molecule_e": 0.01, "binding_energy_eV": {"r²SCAN+rVV10": -0.62, "rev-vdW-DF2": -0.57, "optB88-vdW": -0.84, "HSE06-D3(BJ)": -0.7, "ωB97M-V": -0.7, "spread": "0.27 eV (44%)"}, "vibrations": "estimated", "desorption": {"log10_prefactor_per_second_at_250_C": 17.9, "log10_rate_constant_per_second": {"r²SCAN+rVV10": [11.8, 13.0, "at once"], "rev-vdW-DF2": [12.5, "at once", "at once"], "optB88-vdW": [9.3, 11.0, 12.1], "HSE06-D3(BJ)": [10.9, 12.3, "at once"], "ωB97M-V": [11.0, 12.3, "at once"], "spread": [3.2, null, null]}}}, "fastest_reaction_by_r²SCAN+rVV10_at_250_C": {"equation": "O–H* + RuCpEt(CO)₂ → O–RuEt(CO)₂* + CpH", "sort": "exchange of its C₅H₅ with the face's O–H", "lengths_at_its_top_Å": {"O–H, parting": 1.31, "H–C, forming": 1.32, "Ru–O, forming": 2.1}, "barrier_eV": {"r²SCAN+rVV10": 1.69, "rev-vdW-DF2": 1.68, "optB88-vdW": 1.57, "HSE06-D3(BJ)": 1.79, "ωB97M-V": 2.02, "spread": "0.45 eV (27%)"}, "reaction_energy_with_the_by_product_in_the_gas_eV": {"r²SCAN+rVV10": 1.63, "rev-vdW-DF2": 1.58, "optB88-vdW": 1.24, "HSE06-D3(BJ)": 1.58, "ωB97M-V": 1.81, "spread": "0.57 eV (35%)"}, "desorption_barrier_of_the_by_product_eV": {"r²SCAN+rVV10": 0.97, "rev-vdW-DF2": 0.83, "optB88-vdW": 0.98, "HSE06-D3(BJ)": 0.94, "ωB97M-V": 1.11, "spread": "0.28 eV (29%)"}, "vibrations": "estimated", "log10_prefactor_per_second_at_250_C": 12.9}, "log10_rate_of_the_fastest_reaction_per_site_per_second": {"r²SCAN+rVV10": [-15.6, -12.0, -9.7], "rev-vdW-DF2": [-14.9, -11.7, -9.8], "optB88-vdW": [-10.9, -8.3, -6.8], "HSE06-D3(BJ)": [-14.9, -11.6, -9.6], "ωB97M-V": [-17.7, -13.9, -11.6], "spread": [6.8, 5.6, 4.8]}, "other_reactions": [{"equation": "O–H* + RuCpEt(CO)₂ → O–Ru(C₅H₅)(CO)₂* + C₂H₆", "doubts": ["Its way in between the inhibitors wasn't followed all the way from the gas, and may have a higher point.", "Some of these results are doubtful; see the notes after them."], "r²SCAN+rVV10": {"reaction_energy_with_the_by_product_in_the_gas_eV": 0.36}, "notes_on_the_results": {"doubts": ["Its saddle wasn't followed down to the reactants and the products."]}}, {"equation": "RuCpEt(CO)₂ → Ru(C₅H₅)Et(CO)* + CO", "doubts": ["Some of these results are doubtful; see the notes after them."], "r²SCAN+rVV10": {"reaction_energy_with_the_by_product_in_the_gas_eV": 1.74}, "notes_on_the_results": {"doubts": ["Its saddle wasn't followed down to the reactants and the products."]}}, {"equation": "O–[C₃H₉Si]* + RuCpEt(CO)₂ → O–Ru(C₅H₅)(CO)₂* + [C₃H₉Si]Et, where the inhibitor's group is in square brackets", "doubts": ["Its way in between the inhibitors wasn't followed all the way from the gas, and may have a higher point."], "r²SCAN+rVV10": {"reaction_energy_with_the_by_product_in_the_gas_eV": 2.5}}]}}, "precursor_on_a_layer_with_one_molecule_missing": {"Cu(111)": "It wasn't calculated, since this layer isn't shown to stay at any of these temperatures, by any of the methods.", "SiOCH": "The cell holds one molecule, so this is the clean surface."}, "comparison": {"about": "These are calculated steps on ideal slabs, and no forecast of whether or where a film grows, even where the methods agree. A rule that we built on such steps called 22 of 50 published cases of selective deposition rightly (44%), where always saying “no selectivity” gets 25. What follows comes from the same states as the rates above. The precursor's uptake is how often an empty site gains it for at least a second. Where the bound molecule stays that long, every collision is assumed to count, less any that a calculated saddle before that state turns back. Otherwise it's the collisions times the chance of its likeliest reaction that leaves its central atom there. It has a range where a product can fall back or carry that atom off, or where the whole molecule, if it ignored its neighbours, would fill most sites but leaves within a second, as the further step that uses that state up takes a second or no time. Where r²SCAN+rVV10 has a by-product leave within that second, its calculated exit is the further step, and gives no range. By our own criterion the inhibitor stays where a lone molecule takes the layer's form within 100 s at 100 Pa, and then can't return to the gas within a second. A form that loses an H to a metal, or an acidic one to a bare metallic nitride's N or a metal's adsorbed O (whose hop to the metal is assumed), stays instead unless it's over 0.2 eV uphill in free energy, with that H adsorbed or gone as H₂ at 0.1 Pa, and always where we lack the H's energy. The layer is then taken to be complete, unless heat removes one of its molecules, or takes one over the top of a scission on a metal (other than a β hydrogen's), within a second, which may only thin it, and the precursor then has no rate. Nor has it where a form that wouldn't last crosses such a top, or loses one of two fragments other than H, sooner than it returns to the gas. Otherwise, where no form stays the surface is taken to be clean, though a few molecules may still break there, and where only another form does, whose layer wasn't calculated, the precursor has no rate. A layer is full by our own cut-off on what a further molecule gains, and a missing molecule's site is as it was before the inhibitor came. Further bonds, cross-links and reactions of a molecule's leftover ligands are left out, and only a few sorts of loss were searched. A form that has given off a by-product is assumed not to return, though on a hydroxylated oxide it might, by taking a neighbouring OH's proton.", "the_inhibitor's_fate": {"Cu(111)": {"r²SCAN+rVV10": ["doesn't stay", "doesn't stay", "doesn't stay"], "rev-vdW-DF2": ["doesn't stay", "doesn't stay", "doesn't stay"], "optB88-vdW": ["doesn't stay", "doesn't stay", "doesn't stay"]}, "SiOCH": {"note": "These leave out its decomposition, which has no calculated rate.", "r²SCAN+rVV10": ["stays", "stays", "stays"], "rev-vdW-DF2": ["stays", "stays", "stays"], "optB88-vdW": ["stays", "stays", "stays"], "HSE06-D3(BJ)": ["stays", "stays", "stays"], "ωB97M-V": ["stays", "stays", "stays"]}}, "log10_of_the_precursor's_uptake_on_Cu(111)_over_that_on_SiOCH": {"without the inhibitor": {"r²SCAN+rVV10": ["12.3 to 15.0", "6.8 to 12.2", "5.2 to 10.0"], "rev-vdW-DF2": ["5.5 to 10.3", "3.8 to 7.4", "1.8 to 5.8"], "optB88-vdW": ["4.9 to 8.2", "2.9 to 5.6", "0.2 to 4.0"], "spread": [7.4, 6.6, 6.0]}}, "at_250_C": {"the inhibitor": "By r²SCAN+rVV10, on Cu(111) the inhibitor doesn't stay, and on SiOCH it stays. On SiOCH one more molecule would still lower the free energy, by about 0.4 eV, so a real layer may be denser, and may block better. On SiOCH the layer that we call full hides only 20% of the face, not counting any groups of the face's own. On SiOCH no rate is given for the layer's loss by heat.", "without the inhibitor": "By r²SCAN+rVV10, on Cu(111) the precursor is taken up by reacting (RuCpEt(CO)₂ → Ru(C₅H₅)(CO)₂* + Et*), at about 10^-1 s⁻¹, or at about 10^4 s⁻¹ if the product of another path (RuCpEt(CO)₂ → Ru(C₅H₅)Et(CO)* + CO*), which can fall back, is used up at once. On Cu(111) that reaction may have an easier way than the one that is given, so the rate may be too low. On SiOCH the precursor is taken up by reacting (O–H* + RuCpEt(CO)₂ → O–RuEt(CO)₂* + CpH), at about 10^-8 s⁻¹. Its calculated uptake is at least tenfold faster on Cu(111) by all 3 methods."}}, "run_times": {"about": "Measured hours of all the calculations that this pair draws on, most of which other records share. A card is a GPU.", "programs": ["dft", "dft", "PET-MAD-S 1.6.0", "dft-python", "simple-dftd3 1.7"], "r²SCAN+rVV10": {"core_hours": 1615.4, "card_hours": 0.31}, "rev-vdW-DF2": {"core_hours": 84.79}, "optB88-vdW": {"core_hours": 83.56}, "HSE06-D3(BJ)": {"core_hours": 0.66, "card_hours": 0.2}, "ωB97M-V": {"core_hours": 1.99, "card_hours": 0.45}, "searches, and other runs": {"core_hours": 496.39, "card_hours": 0.26}}}